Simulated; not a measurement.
{"formula": "Au2AlSn", "space_group": "P2_1/m", "property": "Mössbauer parameters", "of": {"nucleus": "119Sn"}, "method": {"name": "r²SCAN", "program": "dft", "known_error": "In our tests its isomer shifts missed 27 measured ones by 0.12 mm/s on average, and its splittings were typically a quarter off, and too large for tin(II)."}, "notes": ["The parameters are for atoms at rest. Velocities are for the γ ray of 23.87 keV. The splitting has the sign of eQVzz, for the excited level's tabulated quadrupole moment Q of −132 mb (Stone, IAEA, INDC(NDS)-0833, 2021).", "The isomer shift is against CaSnO₃ or SnO₂, from the density at the nucleus by a straight line that is fitted to the measured shifts of 27 sites. How well it ranks similar crystals hasn't been tested.", "Spin–orbit coupling is left out, which can move the gradients at and beside Au and Sn. In our tests it moved some heavy elements' by next to nothing, and Bi's in Bi₂Se₃ by over half.", "Where the asymmetry is near 1, the signs and Vzz's axis say little."], "values": {"sites": {"Sn": {"isomer_shift_mm_per_s": 2.61, "quadrupole_splitting_mm_per_s": -0.25, "Vzz_1e21_V_per_m2": 2.73, "asymmetry": 0.82, "Vzz_axis": "along c"}}}, "structure": {"cell": {"a": 5.486, "b": 4.177, "c": 7.142, "beta": 108.63}, "sites": [["Au", "2e", 0.1808, 0.25, 0.2546], ["Au", "2e", 0.2035, 0.25, 0.8336], ["Al", "2e", 0.6961, 0.25, 0.9277], ["Sn", "2e", 0.7182, 0.25, 0.4289]], "relaxed_in": "r²SCAN", "starting_structure": "a calculated one from the Alexandria database"}, "ground_state": {"method": "r²SCAN", "program": "dft", "energy_above_hull_meV_per_atom": 58, "magnetic_order": "none"}, "notes_on_the_results": {"notes": ["At Sn, a coarser mesh of k-points changes the quadrupole splitting by 0.01 mm/s.", "By Löwdin's projections, Sn's valence shell holds 1.70 s and 2.56 p electrons, of which the p orbital along the axis of Vzz holds 0.84 electrons, and the two across it 0.86 each on average. These counts move charge from anions to cations, so they compare only between sites with like neighbours, and to about 0.03 electron. In our tests an imbalance of under 0.2 electron followed the gradient poorly. In a few test crystals an s electron was worth about +3.6 mm/s of shift, and a p electron −0.4."]}, "run_times": {"this_property": ["r²SCAN single point with electric field gradients, 2 runs (8 atoms): 14 s (1,188 k-points) and 27 s (2,496 k-points) on 16 vCPUs (AMD EPYC).", "r²SCAN single point (8 atoms, 560 k-points): 13 s on 16 vCPUs (AMD EPYC).", "Together these used 14 vCPU-minutes."]}}